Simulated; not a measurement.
{"formula": "LaS", "space_group": "Fm-3m", "property": "relaxed structure and ground state", "method": {"name": "PBE+D3", "program": "dft", "in_general": "The crystal is relaxed with density functional theory in a plane-wave PAW code, using PBE+D3, with spin. That is PBE, a GGA functional, with the D3(BJ) correction for dispersion forces. DFT starts from a learned potential's guess (PET-MAD or PET-OMat) where that lies near the starting structure, and from the starting structure too where the guess goes far. A few collinear magnetic orders are tried wherever a moment survives, and the relaxation keeps the starting symmetry unless such an order lowers it. All this is at 0 K, for perfectly ordered crystals, without zero-point energy, spin–orbit coupling or a Hubbard U."}, "structure": {"cell": {"a": 5.818}, "sites": [["La", "4a", 0, 0, 0], ["S", "4b", 0.5, 0.5, 0.5]], "relaxed_in": "PBE+D3", "starting_structure": "a measured one from the Crystallography Open Database", "before_relaxation": {"space_group": "Fm-3m", "cell": {"a": 5.854}, "sites": [["La", "4a", 0, 0, 0], ["S", "4b", 0.5, 0.5, 0.5]]}}, "values": {"volume_Å3_per_atom": 24.61, "density_g_per_cm3": 5.77, "formation_energy_eV_per_atom": -2.27, "band_gap_eV": 0.0, "magnetic_order": "none"}, "measured": ["Measured at an unlisted temperature: a = 5.854 Å (High Temperature Science 2, 398, 1970; COD 1539531). The relaxed volume is 1.8% smaller."], "notes_on_the_results": {"notes": ["Relaxed LaS: space group Fm-3m, 2 atoms in the primitive cell, 24.61 Å³ per atom, 5.77 g/cm³", "Neighbours: La has 6 S at 2.91 Å [LaS₆ octahedron]. S has 6 La at 2.91 Å.", "Formation energy: −2.270 eV per atom, from double hcp La (space group P6_3/mmc) and orthorhombic S₈ (space group Fddd).", "Magnetism: no moments. No lower state came from starting with parallel spins.", "Band gap (PBE+D3): none, so it is a metal. The density of states at the Fermi level, averaged over about 0.1 eV, is 0.60 per eV per atom."]}, "run_times": {"this_calculation": ["PBE+D3 single point, 4 runs (2 atoms): from 1 s (6×6×6 k-mesh, spin-polarised) to 6 s (10×10×10 k-mesh, spin-polarised, light settings) on 4 vCPUs (Intel Xeon), summing to 9 s.", "PBE+D3 relaxation, 2 runs (2 atoms): 4 s (12×12×12 k-mesh, 5 steps) and 16 s (16×16×16 k-mesh, 4 steps) on 4 vCPUs (Intel Xeon).", "PBE+D3 single point with band energies (2 atoms, 1,024 k-points, bands at 145 k-points): 2 s on 4 vCPUs (Intel Xeon).", "s-dftd3, D3 dispersion energies at several volumes (2 atoms): 1 s on 4 vCPUs (AMD EPYC).", "Together these used 2.1 vCPU-minutes."]}}